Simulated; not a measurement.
{"material": "amorphous SiO₂/largely crystalline HfO₂ with an oxide layer of 75% Th and 25% Ge", "family": "dipole layers between amorphous silica and largely crystalline hafnia", "design": {"dopant": "Ge", "codopant": "Th", "share": 75}, "added_cations_1e14_per_cm2": {"Ge": 1.81, "Th": 5.44}, "method": "Learned potentials made this structure. NEP89 quenched the two films, and PET-MAD relaxed them, and then, with every mass set to 25 u, melted the middle of the stack at 5000 K, held it at 3200 K for 4.5 ps, cooled it to 1400 K in 9 ps and then to 100 K, and relaxed it. r²SCAN at 500 eV (PAW, Γ point, dipole correction) then relaxed it for up to 12 steps, towards 0.12 eV/Å. Atoms tagged 0 stayed where the potentials put them, and those tagged 2 moved as one body. The undoped stacks' and crystalline oxides' values were calculated beforehand in the DFT code, with the same PAW files. A threshold shift is the vacuum step of a blank, which is the same stack with a layer of HfO₂, less this stack's.", "check_against_measurements": "This method missed its check: for six elements, differences between mean shifts were 0.32 V off, where 0.25 was allowed and predicting no change gives 0.44. That supports a large change's direction, and not its size. The other quantities are unchecked. No measured shift was compared for Ge. No measured shift was compared for Th.", "limits": "There is no silicon channel, gate metal or fixed charge, and the layer was put at the interface by hand. The potentials have no explicit long-range electrostatics. PET-MAD's energies favour large dipoles more than r²SCAN's do, so it probably exaggerates differences between layers. The slab's free faces can set its gap. The melt's height is fixed by an assumed volume for each oxide, which the added thickness mostly repeats.", "note": "This is one small glass. Its step scatters from glass to glass by 0.6 to 1.2 V, depending on the layer, so only the mean of many is a prediction. A state's shares are as the DFT code divides it among the atoms, and another division would give other shares.", "zero_of_the_shifts": "The blank only adds HfO₂ to HfO₂, which should shift nothing, yet its vacuum step lies 0.26 ± 0.05 V from that of the stack with no layer, for an unknown cause. So the zero of these shifts is unsure by about that much, and those from the blank were mostly more negative than the measured ones.", "threshold_shift_of_all_cells_V": {"mean": -0.305, "standard_error": 0.062, "cells": 126, "mean_from_the_stack_with_no_layer": -0.036}, "r2SCAN": {"vacuum_step_hafnia_less_silica_eV": -1.419, "slab_gap_eV": 4.481, "highest_filled_state_shares": {"O": 0.95, "Si": 0.0, "Hf": 0.05, "Th": 0.0, "Ge": 0.0}, "lowest_empty_state_shares": {"O": 0.39, "Si": 0.0, "Hf": 0.59, "Th": 0.01, "Ge": 0.01}, "threshold_shift_V": -0.509, "largest_force_left_eV_per_angstrom": 0.105, "dopants": {"Ge": {"effective_coordination_number": 4.46, "oxygen_bond_angstrom": 1.792, "share_of_its_oxygens_on_Si": 0.0, "share_of_its_oxygens_on_Hf": 0.67}, "Th": {"effective_coordination_number": 5.65, "oxygen_bond_angstrom": 2.339, "share_of_its_oxygens_on_Si": 0.43, "share_of_its_oxygens_on_Hf": 0.53}}, "Si_O_Si_bridges": 39, "oxygens_on_one_Si": 18, "O_O_bonds": 0}, "structure_from_the_learned_potentials": {"cell_angstrom": [10.5, 10.5, 30.0], "elements": "O O O O Si O O Si Si Si O O Si O O O O Si Si O O O O O Si Si O Si O O O O O Si Si Si O Si Si Si Si O O O O O O Si O O O O O O O O O O Si Si Si O O Si O O Si O O O Si O O O O O Hf O O Hf O O O O Hf O O O O O O O Hf O Hf O Hf O O Hf O O Hf Hf Hf Hf O Hf Hf O O Hf O O Hf O O O O O O Hf Hf O Hf O O O O O Hf Hf Hf O O Hf O Hf O O Hf O O O O O O O O O Th O Ge O Th Th O O O Th O Th O Ge O Th O O", "tags": "101101000001100010010001011001010111111110001101100101011110111010010001211112222122122111112211122211121112211212122121211121121212222212211222111111111111111111111111", "positions_angstrom": [[2.107, 6.313, 10.671], [8.428, 9.501, 7.619], [1.27, 2.51, 9.807], [9.737, 7.297, 16.362], [6.46, 1.243, 6.142], [3.873, 6.469, 12.578], [7.334, 5.438, 5.859], [0.918, 10.482, 6.656], [5.293, 10.36, 8.387], [8.407, 6.592, 6.318], [3.147, 2.494, 6.225], [5.862, 1.481, 14.876], [7.52, 8.171, 11.525], [2.041, 4.934, 6.196], [6.105, 4.55, 8.109], [6.341, 0.931, 7.735], [5.052, 10.256, 9.999], [0.314, 2.493, 8.469], [7.405, 8.448, 8.314], [1.797, 9.388, 10.353], [0.814, 1.424, 7.379], [8.409, 8.034, 5.487], [5.873, 8.886, 7.926], [4.55, 5.131, 10.369], [0.693, 5.272, 7.063], [4.753, 9.066, 11.055], [5.421, 1.945, 12.123], [3.574, 0.929, 6.27], [9.287, 2.164, 8.862], [5.406, 2.717, 9.737], [3.861, 0.274, 7.746], [3.608, 9.438, 12.198], [2.281, 0.068, 5.758], [0.478, 9.249, 9.419], [1.625, 2.9, 14.18], [6.102, 0.088, 15.67], [8.127, 4.78, 15.088], [0.717, 6.357, 9.844], [9.061, 1.223, 10.184], [6.54, 5.207, 14.951], [2.009, 9.805, 11.904], [7.872, 6.982, 7.81], [10.147, 10.115, 5.708], [5.003, 0.852, 5.472], [6.008, 8.69, 12.041], [10.421, 7.786, 9.818], [0.218, 3.897, 7.728], [6.448, 2.341, 10.928], [1.923, 0.909, 11.843], [9.927, 5.966, 6.292], [1.153, 6.205, 8.291], [4.296, 7.726, 10.282], [7.592, 0.254, 5.482], [9.962, 6.376, 13.798], [3.555, 4.084, 8.236], [7.489, 1.116, 10.534], [1.412, 3.21, 12.534], [7.43, 3.558, 11.325], [1.02, 2.146, 11.378], [6.264, 4.364, 6.477], [3.69, 6.369, 10.981], [9.871, 10.347, 9.896], [10.218, 5.291, 10.536], [4.898, 4.13, 9.15], [9.883, 1.927, 11.452], [6.743, 2.852, 6.028], [3.355, 4.049, 6.61], [6.341, 0.49, 17.272], [0.94, 9.397, 7.86], [4.732, 4.597, 5.922], [8.635, 9.6, 6.009], [7.524, 8.52, 9.932], [4.602, 9.641, 22.712], [0.415, 3.771, 14.762], [8.338, 6.018, 18.961], [5.758, 4.828, 20.524], [6.471, 3.038, 20.483], [7.371, 0.895, 24.472], [2.073, 9.64, 22.506], [0.831, 2.642, 24.094], [7.371, 7.898, 24.484], [8.551, 7.937, 20.879], [7.371, 4.39, 24.478], [4.928, 4.396, 24.521], [8.666, 0.244, 16.941], [4.927, 7.89, 24.523], [4.606, 2.644, 22.707], [9.479, 4.333, 17.263], [6.14, 0.824, 20.128], [3.128, 0.874, 20.806], [3.419, 9.995, 18.55], [0.279, 2.682, 20.236], [6.076, 2.642, 24.101], [9.849, 9.641, 22.715], [9.55, 4.217, 19.296], [9.371, 1.7, 18.236], [4.949, 2.774, 13.8], [4.929, 0.894, 24.523], [7.322, 6.15, 22.523], [6.074, 9.641, 24.104], [7.35, 3.241, 18.723], [10.355, 10.038, 16.194], [4.785, 0.918, 18.552], [0.826, 6.142, 24.097], [2.414, 2.719, 20.26], [2.317, 9.48, 20.267], [8.424, 9.55, 18.64], [3.488, 7.892, 22.992], [6.07, 6.143, 24.104], [3.009, 4.47, 20.9], [0.927, 7.954, 20.467], [8.735, 7.894, 23.005], [2.001, 3.178, 18.374], [7.321, 9.643, 22.519], [7.035, 6.353, 20.441], [4.605, 6.144, 22.704], [10.183, 4.396, 24.525], [3.11, 6.014, 18.5], [2.124, 7.895, 24.47], [0.704, 10.437, 19.397], [9.851, 6.146, 22.711], [2.226, 6.295, 20.325], [7.285, 9.601, 20.365], [1.637, 8.212, 17.959], [3.491, 4.393, 22.989], [1.525, 5.595, 16.459], [8.75, 0.732, 20.866], [2.078, 2.644, 22.506], [4.749, 9.712, 15.475], [2.124, 4.389, 24.463], [10.182, 5.446, 15.647], [3.493, 0.892, 22.989], [8.739, 4.394, 23.004], [10.184, 0.894, 24.523], [9.854, 2.646, 22.711], [0.829, 9.64, 24.096], [3.418, 7.879, 20.853], [8.741, 0.893, 23.001], [2.124, 0.89, 24.46], [2.366, 8.334, 15.508], [7.779, 3.408, 16.777], [2.075, 6.148, 22.51], [10.182, 7.89, 24.528], [7.326, 2.648, 22.517], [5.996, 4.406, 13.646], [3.959, 6.396, 16.115], [4.499, 2.776, 19.315], [3.77, 1.647, 16.928], [7.533, 9.81, 15.394], [1.074, 9.17, 13.032], [3.499, 4.093, 17.174], [5.938, 4.304, 16.229], [10.02, 1.146, 19.751], [8.348, 4.256, 20.906], [2.208, 10.423, 16.42], [9.928, 7.734, 18.791], [7.679, 6.578, 11.762], [3.162, 3.457, 14.555], [8.582, 8.919, 12.472], [4.368, 7.746, 14.3], [8.343, 1.868, 15.852], [9.766, 8.598, 14.294], [0.429, 5.566, 19.583], [2.484, 7.025, 16.949], [6.125, 8.057, 19.991], [8.913, 4.88, 12.233], [1.687, 1.374, 14.749], [6.327, 6.769, 14.822]]}, "structure_after_r2SCAN": {"cell_angstrom": [10.5, 10.5, 30.0], "elements": "O O O O Si O O Si Si Si O O Si O O O O Si Si O O O O O Si Si O Si O O O O O Si Si Si O Si Si Si Si O O O O O O Si O O O O O O O O O O Si Si Si O O Si O O Si O O O Si O O O O O Hf O O Hf O O O O Hf O O O O O O O Hf O Hf O Hf O O Hf O O Hf Hf Hf Hf O Hf Hf O O Hf O O Hf O O O O O O Hf Hf O Hf O O O O O Hf Hf Hf O O Hf O Hf O O Hf O O O O O O O O O Th O Ge O Th Th O O O Th O Th O Ge O Th O O", "tags": "101101000001100010010001011001010111111110001101100101011110111010010001211112222122122111112211122211121112211212122121211121121212222212211222111111111111111111111111", "positions_angstrom": [[2.195, 6.334, 10.671], [8.428, 9.501, 7.619], [1.29, 2.569, 9.77], [9.891, 7.577, 16.165], [6.46, 1.243, 6.142], [3.996, 6.599, 12.592], [7.334, 5.438, 5.859], [0.918, 10.482, 6.656], [5.293, 10.36, 8.387], [8.407, 6.592, 6.318], [3.147, 2.494, 6.225], [5.692, 1.85, 14.85], [7.589, 8.234, 11.509], [2.041, 4.934, 6.196], [6.105, 4.55, 8.109], [6.341, 0.931, 7.735], [5.109, 10.3, 9.992], [0.314, 2.493, 8.469], [7.405, 8.448, 8.314], [1.917, 9.528, 10.258], [0.814, 1.424, 7.379], [8.409, 8.034, 5.487], [5.873, 8.886, 7.926], [4.582, 5.119, 10.401], [0.693, 5.272, 7.063], [4.827, 9.09, 11.01], [5.527, 2.04, 12.09], [3.574, 0.929, 6.27], [9.287, 2.164, 8.862], [5.423, 2.71, 9.7], [3.861, 0.274, 7.746], [3.705, 9.544, 12.135], [2.281, 0.068, 5.758], [0.544, 9.281, 9.428], [1.75, 3.137, 14.057], [5.934, 0.513, 15.721], [8.354, 5.039, 14.989], [0.792, 6.367, 9.863], [9.102, 1.221, 10.189], [6.775, 5.477, 14.859], [2.141, 9.97, 11.793], [7.872, 6.982, 7.81], [10.147, 10.115, 5.708], [5.003, 0.852, 5.472], [6.064, 8.734, 12.019], [10.542, 7.822, 9.893], [0.218, 3.897, 7.728], [6.524, 2.376, 10.854], [2.074, 1.074, 11.774], [9.927, 5.966, 6.292], [1.153, 6.205, 8.291], [4.369, 7.746, 10.255], [7.592, 0.254, 5.482], [10.139, 6.539, 13.645], [3.555, 4.084, 8.236], [7.53, 1.109, 10.528], [1.399, 3.371, 12.437], [7.512, 3.602, 11.185], [1.06, 2.236, 11.339], [6.264, 4.364, 6.477], [3.77, 6.409, 11.007], [9.918, 10.353, 9.898], [10.289, 5.305, 10.541], [4.898, 4.13, 9.15], [9.943, 1.924, 11.449], [6.743, 2.852, 6.028], [3.355, 4.049, 6.61], [6.249, 1.038, 17.261], [0.94, 9.397, 7.86], [4.732, 4.597, 5.922], [8.635, 9.6, 6.009], [7.551, 8.55, 9.916], [4.644, 10.442, 22.497], [0.572, 3.971, 14.734], [8.389, 6.767, 18.715], [5.821, 5.586, 20.293], [6.496, 3.772, 20.288], [7.413, 1.695, 24.257], [2.115, 10.44, 22.291], [0.873, 3.442, 23.879], [7.412, 8.698, 24.268], [8.596, 8.689, 20.677], [7.412, 5.19, 24.263], [4.969, 5.196, 24.305], [8.66, 0.609, 16.567], [4.969, 8.69, 24.308], [4.648, 3.444, 22.492], [9.655, 4.751, 17.169], [6.173, 1.553, 20.035], [3.186, 1.667, 20.543], [3.429, 10.514, 18.471], [0.227, 3.385, 19.9], [6.118, 3.442, 23.886], [9.891, 10.441, 22.5], [9.551, 5.052, 19.158], [9.26, 2.162, 17.813], [5.068, 3.125, 13.604], [4.971, 1.694, 24.308], [7.364, 6.95, 22.308], [6.116, 10.442, 23.889], [7.581, 3.899, 18.668], [10.353, 10.305, 16.001], [4.718, 1.523, 18.564], [0.867, 6.942, 23.882], [2.401, 3.508, 20.051], [2.27, 10.242, 20.142], [8.463, 10.154, 18.397], [3.53, 8.692, 22.777], [6.112, 6.943, 23.889], [3.032, 5.245, 20.693], [0.948, 8.72, 20.221], [8.777, 8.694, 22.79], [2.072, 3.898, 18.19], [7.362, 10.444, 22.304], [7.086, 7.113, 20.228], [4.647, 6.944, 22.489], [10.225, 5.196, 24.31], [3.236, 6.62, 18.308], [2.166, 8.695, 24.255], [0.76, 11.193, 19.044], [9.893, 6.946, 22.496], [2.31, 7.068, 20.061], [7.361, 10.329, 20.136], [1.712, 8.652, 17.687], [3.533, 5.193, 22.774], [1.746, 5.976, 16.214], [8.831, 1.461, 20.6], [2.119, 3.445, 22.291], [4.609, 10.095, 15.551], [2.166, 5.189, 24.248], [10.4, 5.708, 15.518], [3.534, 1.692, 22.774], [8.78, 5.194, 22.789], [10.226, 1.694, 24.308], [9.895, 3.446, 22.496], [0.871, 10.44, 23.881], [3.44, 8.667, 20.657], [8.783, 1.693, 22.786], [2.166, 1.69, 24.245], [2.477, 8.614, 15.278], [8.033, 3.681, 16.69], [2.116, 6.949, 22.295], [10.224, 8.69, 24.312], [7.368, 3.448, 22.302], [6.302, 4.641, 13.536], [4.171, 6.757, 15.967], [4.592, 3.5, 19.116], [3.713, 2.139, 16.9], [7.287, 10.162, 15.369], [1.164, 9.346, 12.871], [3.696, 4.544, 16.982], [6.159, 4.633, 16.151], [9.998, 1.854, 19.365], [8.386, 5.131, 20.76], [2.331, 10.742, 16.311], [10.009, 8.422, 18.474], [7.777, 6.656, 11.754], [3.271, 3.761, 14.318], [8.613, 9.075, 12.4], [4.594, 8.052, 14.205], [8.338, 2.224, 15.478], [9.949, 8.731, 14.126], [0.512, 6.339, 19.344], [2.629, 7.434, 16.734], [6.161, 8.815, 19.803], [8.949, 4.917, 12.221], [1.833, 1.616, 14.602], [6.553, 7.036, 14.684]]}, "run_times": ["melt and quench of 2 cells with the learned potential PET-MAD, 64 runs (168 atoms): 3,576 to 6,918 s each on 4 vCPUs (AMD EPYC, Intel Xeon).", "r²SCAN relaxation, 127 runs (168 atoms): 183 to 1,219 s each on 16 vCPUs (AMD EPYC, Intel Xeon).", "HSE06 single point, 4 runs (168 atoms): 518 to 1,259 s each on 16 vCPUs (AMD EPYC, Intel Xeon)."]}